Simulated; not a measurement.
{"formula": "ScFeGe", "space_group": "Pnma", "property": "plasma frequency and Fermi velocity", "method": {"name": "r²SCAN", "program": "The DFT code and BoltzTraP2 26.3.1", "known_error": "In our tests on 28 metals, its plasma frequencies missed the measured ones by 13% in the median and were mostly too high, most of all in the magnets Fe and FeSn, at 1.7 and 2.6 times the measured."}, "notes": ["BoltzTraP2 interpolated the bands from 2126 irreducible k-points. The sums over the Fermi surface are at 300 K, without spin–orbit coupling. The plasma frequency is Drude's, unscreened. All electrons are taken to have one mean free path λ, which isn't calculated. Correlations that make electrons heavier are left out.", "These are the figures of the magnetic order that is given, and can change much with that order.", "The remaining notes are on the crystal's structure and ground state.", "r²SCAN puts the magnetic metals Cr, Fe and Co too low in energy beside many of their compounds, so one that has been made can seem unstable, most of all where that element is among its competing phases.", "r²SCAN can give a metal moments that are too large, or that the real one lacks, and can choose the wrong order."], "structure": {"cell": {"a": 6.717, "b": 3.745, "c": 7.774}, "sites": [["Sc", "4c", 0.043, 0.25, 0.1769], ["Fe", "4c", 0.1211, 0.25, 0.5515], ["Ge", "4c", 0.2528, 0.25, 0.8687]], "relaxed_in": "r²SCAN", "starting_structure": "a calculated one from the Open Quantum Materials Database"}, "values": {"plasma_frequency_eV": 2.62, "rms_fermi_velocity_1e5_m_per_s": 2.6, "resistivity_times_mean_free_path_1e-16_ohm_m2": 19.6, "lowest_plasma_frequency_eV": 2.27, "highest_plasma_frequency_eV": 3.07, "resistivity_times_mean_free_path_along_best_axis_1e-16_ohm_m2": 13.7, "resistivity_times_mean_free_path_along_worst_axis_1e-16_ohm_m2": 27.2}, "ground_state": {"method": "r²SCAN", "program": "dft", "energy_above_hull_meV_per_atom": 12, "magnetic_order": "antiferromagnetic"}, "notes_on_the_results": {"notes": ["The plasma frequency is 3.07 eV along b, 2.45 along a and 2.27 along c, with a root mean square of 2.62. On their own k-mesh, these sums have 0.63 states per eV and atom at the Fermi level.", "The resistivity times λ is 13.7 × 10⁻¹⁶ Ω m² along b, 22.9 along a and 27.2 along c, with a harmonic mean of 19.6."]}, "run_times": {"this_property": ["r²SCAN single point with band energies, 10 runs (12 atoms, 480 k-points, spin-polarised): from 46 s (bands at 320 k-points) to 1.9 min (bands at 280 k-points) on 16 vCPUs, summing to 12 min.", "BoltzTraP2, band interpolation and Boltzmann transport, 4 runs (12 atoms, 12 bands): from 3 s (105 irreducible k-points) to 20 s (2,126 irreducible k-points) on 4 vCPUs (AMD EPYC), summing to 30 s.", "Together these used 3.1 vCPU-hours."]}}